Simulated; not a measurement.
{"formula": "La2InBi", "space_group": "Cmcm", "property": "Bader charges", "method": {"name": "r²SCAN+rVV10, with Bader's analysis of the density", "program": "our DFT code", "known_error": "In our tests on over 100 crystals, our DFT code's and VASP's mean charges of an element differed by 0.01 e in the median, and by about 0.3 e at most, in perchlorates, where our DFT code's match a calculation with all the electrons."}, "notes": ["Sites are numbered by element in the order of the structure's list, and are given only where an element's atoms differ by 0.05 e or more.", "A Bader charge is not an oxidation state: in a salt it's usually smaller, and in an alloy it also counts how the atoms share the space.", "Our own script averages the atoms' charges, and gives any maximum of the density on a bond between two like atoms of a non-metal or metalloid to those atoms.", "Electrons between the atoms, as in an electride, count as an atom's unless the density has a maximum there.", "The values leave out spin–orbit coupling."], "structure": {"cell": {"a": 4.777, "b": 25.448, "c": 4.606}, "sites": [["La", "4c", 0, 0.0615, 0.25], ["La", "4c", 0, 0.3173, 0.25], ["In", "4c", 0, 0.462, 0.25], ["Bi", "4c", 0, 0.1884, 0.25]], "relaxed_in": "r²SCAN+rVV10", "starting_structure": "a calculated one from the Alexandria database"}, "values": {"mean_charges_e": {"La": 1.46, "In": -1.3, "Bi": -1.61}, "charges_of_unlike_sites_e": {"La1": 1.38, "La2": 1.53}, "mean_basin_volumes_Å3": {"La": 26.6, "In": 38.8, "Bi": 48.1}}, "ground_state": {"method": "r²SCAN+rVV10", "program": "our DFT code", "energy_above_hull_meV_per_atom": 43, "magnetic_order": "none"}, "run_times": {"this_property": ["Our DFT code, r²SCAN+rVV10 single point with Bader charges (8 atoms, 324 k-points): 15 s on 16 vCPUs (AMD EPYC)."]}}